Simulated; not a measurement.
{"formula": "Mn2PS6", "space_group": "P-31m", "property": "lattice thermal conductivity", "of": {"temperature_K": 600}, "method": {"name": "the phonons' Boltzmann equation with three-phonon, four-phonon and isotope scattering but none by spins, and wave-like tunnelling between branches, on forces from r²SCAN+rVV10", "program": "The DFT code, phono3py 4.13 and FourPhonon 1.3, with our own scripts for the force constants", "known_error": "In our test of r²SCAN+rVV10 near 300 K on 14 crystals of layers or chains, and none of molecules, it was typically a factor of 1.4 from the measured value, and mostly too high. None of those was a metal or a magnet, or held hydrogen."}, "notes": ["The conductivity is a mean over directions, for the perfect lattice as it is at 0 K, whether or not that survives to this temperature.", "Across weak bonds the value is the least sure: in three layered crystals, other random supercells moved it by 11 to 24%, and the ratio of the best direction to the worst by up to 37%.", "The forces are those of the antiferromagnetic state that was calculated, at 0 K. Heat that the spins carry is left out, and so is their scattering of phonons. That scattering would lower the lattice's part, above all where the spins are disordered. In our test at 300 K, MnF₂, MnO and MnTe, and NiO and Fe₂O₃ with a U, came out at 0.7 to 1.4 times their measured conductivities, but Cr₂O₃ at 3.4 times.", "The strongest bonds set the cubic forces' share, which says little of a loosely held atom.", "The carriers' medians are weighted by the heat that each mode carries, and that of the free path needn't be the product of the other two. These medians follow whichever modes still carry the heat, so more scattering can raise them.", "The carriers' speed along a direction is only its part that way, and the figures that name no direction are of the mean.", "Branches are counted from the lowest at each wavevector.", "The phonons' mesh has 1,331 wavevectors, and a listed mode's share of the heat is that of all its equivalent wavevectors together. The modes nearest Γ also stand for the longer waves that the mesh misses, so their shares, and those of the lowest frequencies, depend on the mesh.", "Tunnelling between branches is in the conductivity, and is left out of the shares of the heat and of the medians.", "The grains' walls are taken to scatter every phonon. The values by axis within one grain include tunnelling.", "The crystal is taken as perfectly ordered, and any mixing of its elements on one kind of site, as in a solid solution, would usually lower the conductivity, and greatly if their masses differ widely.", "The heat capacity and the diffusivity too are the vibrations' alone.", "Wavevectors q are in the reciprocal axes of the conventional cell.", "The remaining notes are on the crystal's structure and ground state.", "Without a U, the gap in r²SCAN+rVV10 of a compound with moments on an open d shell can be several times too narrow.", "r²SCAN+rVV10 can choose the wrong magnetic order, or give one to a crystal that really has none."], "caution": "Some of these results are doubtful; see the notes after them.", "values": {"conductivity_W_per_m_K": 15, "conductivity_by_axis_W_per_m_K": {"a": 22, "b": 22, "c": 1.3}, "isotopically_pure_conductivity_W_per_m_K": 15, "conductivity_in_100_nm_grains_W_per_m_K": 11, "conductivity_by_axis_within_one_100_nm_grain_W_per_m_K": {"a": 16, "b": 16, "c": 0.74}, "frequency_below_which_heat_is_carried_in_100_nm_grains_cm-1": {"50%": 117, "90%": 222}, "percent_of_heat_by_the_lowest_three_branches_in_100_nm_grains": 60, "lattice_thermal_diffusivity_mm2_per_s": 6.9, "isochoric_heat_capacity_MJ_per_m3_K": 2.22, "heat_carriers": {"median_free_path_nm": 30, "median_speed_km_per_s": 3.7, "median_lifetime_ps": 7.2, "percent_of_heat_capacity_that_carries_half_the_heat": 3.9}, "heat_carriers_along_the_best_direction": {"median_speed_km_per_s": 3.2, "median_lifetime_ps": 6.9, "percent_of_heat_capacity_that_carries_half_the_heat": 2.5}, "heat_carriers_along_the_worst_direction": {"median_speed_km_per_s": 1.7, "median_lifetime_ps": 23, "percent_of_heat_capacity_that_carries_half_the_heat": 0.09}, "frequency_below_which_heat_is_carried_cm-1": {"50%": 100, "90%": 209}, "percent_of_heat_by_frequency_cm-1": {"0 to 50": 18, "50 to 75": 11, "75 to 100": 21, "100 to 125": 10, "125 to 150": 11, "150 to 175": 9, "175 to 200": 9, "200 to 225": 5, "225 to 250": 3, "over 250": 4}, "percent_of_heat_by_branch": {"1": 16, "2": 20, "3": 31, "4": 9, "5": 5, "6": 7, "7 to 27": 13}, "modes_that_carry_the_most_heat": [{"branch": 3, "at": "q = (1/11, 0, 1/11)", "equivalent_wavevectors": 12, "frequency_cm-1": 46, "speed_km_per_s": 7.0, "lifetime_ps": 26, "percent_of_heat": 3.4}, {"branch": 3, "at": "q = (1/11, 0, 0)", "equivalent_wavevectors": 6, "frequency_cm-1": 44, "speed_km_per_s": 7.2, "lifetime_ps": 30, "percent_of_heat": 2.4}, {"branch": 3, "at": "q = (1/11, 0, 2/11)", "equivalent_wavevectors": 12, "frequency_cm-1": 48, "speed_km_per_s": 6.5, "lifetime_ps": 20, "percent_of_heat": 1.7}, {"branch": 2, "at": "q = (1/11, 0, 1/11)", "equivalent_wavevectors": 12, "frequency_cm-1": 30, "speed_km_per_s": 4.6, "lifetime_ps": 24, "percent_of_heat": 1.4}, {"branch": 2, "at": "q = (1/11, 0, 0)", "equivalent_wavevectors": 6, "frequency_cm-1": 29, "speed_km_per_s": 4.7, "lifetime_ps": 32, "percent_of_heat": 1.1}, {"branch": 3, "at": "q = (2/11, 0, 1/11)", "equivalent_wavevectors": 12, "frequency_cm-1": 88, "speed_km_per_s": 6.8, "lifetime_ps": 11, "percent_of_heat": 1.1}, {"branch": 3, "at": "q = (2/11, 0, 2/11)", "equivalent_wavevectors": 12, "frequency_cm-1": 89, "speed_km_per_s": 6.6, "lifetime_ps": 10, "percent_of_heat": 0.8}, {"branch": 3, "at": "q = (1/11, 1/11, 0)", "equivalent_wavevectors": 6, "frequency_cm-1": 76, "speed_km_per_s": 7.0, "lifetime_ps": 14, "percent_of_heat": 0.8}], "heat_capacity_weighted_anharmonic_linewidth_percent_of_frequency": 1.0, "cubic_forces_at_classical_thermal_displacements_percent_of_harmonic": 21, "four_phonon_percent_of_heat_carrying_phonons_scattering": 10, "tunnelling_percent_of_conductivity": 2}, "structure": {"cell": {"a": 5.755, "c": 5.648}, "sites": [["Mn", "2c", "1/3", "2/3", 0], ["P", "1a", 0, 0, 0], ["S", "6k", 0.3266, 0, 0.2267]], "relaxed_in": "r²SCAN+rVV10", "starting_structure": "a calculated one from the Alexandria database"}, "ground_state": {"method": "r²SCAN+rVV10", "program": "dft", "energy_above_hull_meV_per_atom": 34, "magnetic_order": "antiferromagnetic"}, "notes_on_the_results": {"notes": ["The force constants were fitted to the forces in 52 randomly displaced supercells, without the long-range forces of Born charges, which couldn't be calculated.", "The conductivity would be 13% higher without four-phonon scattering, and 9% lower in the relaxation-time approximation.", "Our own correction for the longest sound waves, which phono3py's mesh samples poorly, gives 4% of the conductivity.", "By the fitted force constants, the lowest optical mode at Γ is 159 cm⁻¹, with 56% of its kinetic energy on Mn and 44% on S; and the lowest mode of the waves that double the cell, at A, is 32 cm⁻¹, moving the atoms mostly perpendicular to c, with 56% of its kinetic energy on S and 34% on Mn. Under 40 cm⁻¹ the fit can be off by tens of cm⁻¹, and can hide a weak instability. A mode can be low because its atoms are heavy, so these shares needn't show which atom is held most loosely.", "A separate calculation of its harmonic spectrum, by frozen waves, found no imaginary mode at its own wavevectors."]}, "run_times": {"this_property": ["Drawing of randomly displaced supercells: 2 s on 4 vCPUs (AMD EPYC).", "r²SCAN+rVV10 single point, 56 runs (spin-polarised): from 36 s (54 atoms, 18 k-points) to 3.5 min (90 atoms, 36 k-points) on 16 vCPUs, summing to 90 min.", "PBEsol+U single point, 12 runs (18 atoms, 32 k-points, spin-polarised): from 8 s (light settings) to 21 s on 4 vCPUs (AMD EPYC), summing to 2.8 min.", "PBEsol+U search for the lowest filling of the orbitals, 2 runs (18 atoms, 12 k-points, spin-polarised, light settings): 7 to 11 s each on 4 vCPUs (AMD EPYC).", "PBEsol+U relaxation, 3 runs (18 atoms, spin-polarised): from 13 s (147 k-points, 4 steps) to 26 s (150 k-points, 10 steps) on 16 vCPUs (AMD EPYC), summing to 55 s.", "PBEsol+U single point with band energies, 2 runs (18 atoms, 324 k-points, spin-polarised): 16 s (bands at 15 k-points) and 25 s (bands at 98 k-points) on 16 vCPUs (AMD EPYC).", "phono3py and FourPhonon, phonon Boltzmann transport with three-phonon scattering and randomly sampled four-phonon processes, after a fit of force constants to given forces (9 atoms, 1,331 three-phonon q-points): 4.5 min on 16 vCPUs (AMD EPYC).", "Together these used 26 vCPU-hours."]}}